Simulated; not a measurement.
{"formula": "Ga5P3Te2S", "space_group": "Pmm2", "property": "electric field gradients and quadrupole couplings", "method": {"name": "r²SCAN", "program": "dft", "known_error": "In our tests on 74 crystals, 83 quadrupole couplings of various elements lay typically 10% from the measured ones, and within 25% four times in five, though small ones can be far off."}, "notes": ["The gradients are for atoms at rest. Vzz is the tensor's principal value of largest size. A coupling is the size of eQVzz/h, for the isotope's tabulated quadrupole moment Q (Stone, IAEA, INDC(NDS)-0833, 2021). A site's number counts its element's sites in the structure's order.", "Spin–orbit coupling is left out, which can move the gradients at and beside Te. In our tests it moved some heavy elements' by next to nothing, and Bi's in Bi₂Se₃ by over half."], "caution": "Some of these results are doubtful; see the notes after them.", "values": {"sites": {"Ga1": {"Vzz_1e21_V_per_m2": -0.22, "asymmetry": 0.67, "Vzz_axis": "along b", "isotope": "69Ga", "quadrupole_coupling_size_MHz": 0.927, "highest_NQR_line_MHz": 0.497}, "Ga2": {"Vzz_1e21_V_per_m2": -4.46, "asymmetry": 0.47, "Vzz_axis": "at 22° to its shortest bond (to S)", "isotope": "69Ga", "quadrupole_coupling_size_MHz": 18.4, "highest_NQR_line_MHz": 9.54}, "Ga3": {"Vzz_1e21_V_per_m2": 2.66, "asymmetry": 0.77, "Vzz_axis": "towards a neighbouring Te", "isotope": "69Ga", "quadrupole_coupling_size_MHz": 11.0, "highest_NQR_line_MHz": 6.01}, "P1": {"Vzz_1e21_V_per_m2": -1.09, "asymmetry": 0.25}, "P2": {"Vzz_1e21_V_per_m2": -0.46, "asymmetry": 0.58}, "Te": {"Vzz_1e21_V_per_m2": -23.7, "asymmetry": 0.45}, "S": {"Vzz_1e21_V_per_m2": -14.3, "asymmetry": 0.85, "isotope": "33S", "quadrupole_coupling_size_MHz": 24.0, "highest_NQR_line_MHz": 13.4}}}, "structure": {"cell": {"a": 3.966, "b": 11.694, "c": 5.599}, "sites": [["Ga", "1a", 0, 0, 0], ["Ga", "2g", 0, 0.3396, 0.0405], ["Ga", "2h", 0.5, 0.1565, 0.4978], ["P", "1c", 0.5, 0, 0.7597], ["P", "2g", 0, 0.1634, 0.2579], ["Te", "2h", 0.5, 0.3485, 0.7338], ["S", "1b", 0, 0.5, 0.2634]], "relaxed_in": "r²SCAN", "starting_structure": "a calculated one, made by putting other elements into a structure from the Materials Project or the Crystallography Open Database and relaxing it with the learned potential PET-OMat"}, "ground_state": {"method": "r²SCAN", "program": "dft", "energy_above_hull_meV_per_atom": 46, "magnetic_order": "none"}, "notes_on_the_results": {"notes": ["By Löwdin's projections, Ga1's p orbital along the axis of Vzz holds 0.61 electrons, and the two across it 0.61 each on average; Ga2's p orbital along the axis of Vzz holds 0.61 electrons, and the two across it 0.61 each on average; Ga3's p orbital along the axis of Vzz holds 0.62 electrons, and the two across it 0.63 each on average. These counts move charge from anions to cations, so they compare only between sites with like neighbours, and to about 0.03 electron. In our tests an imbalance of under 0.2 electron followed the gradient poorly.", "Where the asymmetry is near 1, Vzz's sign and axis say little.", "The remaining notes are on the crystal's structure and ground state.", "Without spin–orbit coupling, a narrow gap in r²SCAN of a compound of Sb, Te, Hg or Tl can be too wide as well as too narrow."]}, "run_times": {"this_property": ["r²SCAN single point with electric field gradients (11 atoms, 140 k-points): 21 s on 4 vCPUs (AMD EPYC).", "r²SCAN single point (11 atoms, 140 k-points): 28 s on 4 vCPUs (AMD EPYC).", "Together these used 3.3 vCPU-minutes."]}}